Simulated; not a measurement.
{"formula": "SrZnSbBr", "space_group": "R-3m", "property": "relaxed structure and formation energy", "method": {"name": "r²SCAN+rVV10", "program": "dft", "known_error": "On layered crystals in our tests, it missed measured formation enthalpies by 0.08 eV per atom and volumes by 1.9% on average. Its competing phases and elements may have used any of our builds. Put on one zero, their energies agreed within 0.13 meV per atom in nine of ten, but about one magnetic run in fifty ended in another state."}, "notes": ["The values with spin–orbit coupling rest on a further run, with no atom moved. All the others leave it out.", "The hull is built from a list of measured and predicted phases of these elements, in the same method. Most of those were relaxed by a learned potential and then loosely by DFT, which in a few left the potential's cell as it was.", "Our list of phases has no other structure of this formula, so none was compared.", "Its two gaps alone don't show whether spin–orbit coupling has inverted the bands.", "With spin–orbit coupling a gap in r²SCAN+rVV10 is usually too narrow, unless the bands are inverted, so it needn't be nearer the real one than the gap without."], "caution": "Some of these results are doubtful; see the notes after them.", "structure": {"cell": {"a": 4.502, "c": 41.203}, "sites": [["Sr", "6c", 0, 0, 0.0936], ["Zn", "6c", 0, 0, 0.3086], ["Sb", "6c", 0, 0, 0.3761], ["Br", "6c", 0, 0, 0.2018]], "relaxed_in": "r²SCAN+rVV10", "before_relaxation": {"source": "a calculated one from the Alexandria database", "space_group": "R-3m", "cell": {"a": 4.569, "c": 43.773}, "sites": [["Sr", "6c", 0, 0, 0.0891], ["Zn", "6c", 0, 0, 0.3097], ["Sb", "6c", 0, 0, 0.3741], ["Br", "6c", 0, 0, 0.2083]]}}, "values": {"formation_energy_eV_per_atom": -1.251, "energy_above_hull_meV_per_atom": 28, "cohesive_energy_eV_per_atom": 3.23, "band_gap_eV": 0.3, "gap_is_direct": true, "least_direct_gap_eV": 0.3, "density_g_per_cm3": 4.89, "volume_Å3_per_atom": 30.14, "magnetic_order": "none", "formation_energy_with_spin_orbit_eV_per_atom": -1.25, "band_gap_with_spin_orbit_eV": 0.11, "least_direct_gap_with_spin_orbit_eV": 0.11, "dimensions_of_bonding": 2, "is_polar": false, "nearest_neighbours_Å": {"Zn–Sb": 2.7, "Sr–Br": 3.03}, "neighbours": {"Sr": "3 Br at 3.03 Å and 3 Sb at 3.34 Å", "Zn": "4 Sb (3 at 2.70 and 1 at 2.78 Å) and 3 Zn at 3.30 Å", "Sb": "4 Zn (3 at 2.70 and 1 at 2.78 Å) and 3 Sr at 3.34 Å", "Br": "3 Sr at 3.03 Å [BrSr₃ trigonal pyramid]"}, "shortest_distances_of_other_pairs_Å": {"Sr–Zn": 3.85}, "lowest_mixture_of_other_formulas": [{"formula": "SrZn2Sb2", "space_group": "P-3m1", "share_of_atoms": 0.625, "formation_energy_eV_per_atom": -0.593, "structure_is_from": "the Materials Project"}, {"formula": "SrBr2", "space_group": "P4/n", "share_of_atoms": 0.375, "formation_energy_eV_per_atom": -2.424, "structure_is_from": "the Materials Project"}], "energy_above_that_mixture_meV_per_atom": 28}, "notes_on_the_results": {"notes": ["DFT reaches this structure both by itself and after a learned potential has taken the relaxation's first steps. No distortion of lower symmetry was looked for, except any that an order of spins or orbitals brings, so the crystal may be unstable against one.", "With a gap as narrow as this crystal's, r²SCAN+rVV10 can put the wrong valley lowest, as it does in Ge.", "Through its 3 Br, Sr shares corners with 6 Sr (Sr–Br–Sr 96°). That count leaves out Zn and Sb.", "The strongest bonds, judged by their lengths, form layers, and the shortest contact between those is Br–Br at 3.89 Å.", "The formation energy is relative to fcc Sr (ferromagnetic in r²SCAN+rVV10, unlike the real metal; the moments lower that metal by about 8 meV per Sr atom), hcp Zn, rhombohedral Sb and solid Br₂.", "No moments survive from a start with parallel spins.", "The band gap is direct, at Γ. The conduction bands are as low at the zone-boundary point k = (0, 0, 1.5), to within 0.01 eV. Here k is in the reciprocal axes of the conventional cell.", "In r²SCAN+rVV10, a gap as narrow as this crystal's is often half the real one, or less."]}, "run_times": {"relaxation_and_ground_state": ["The learned potential PET-MAD, first guess at the structure, which DFT may not use (8 atoms): 12 s on 4 vCPUs (Intel Xeon).", "r²SCAN+rVV10 single point, 7 runs (8 atoms): from 4 s (64 k-points) to 18 s (49 k-points, spin-polarised) on 4 vCPUs, summing to 84 s.", "r²SCAN+rVV10 relaxation, 3 runs (8 atoms): from 6 s (49 k-points, 4 steps) to 16 s (49 k-points, 6 steps) on 4 vCPUs, summing to 35 s.", "r²SCAN+rVV10 relaxation (8 atoms, 169 k-points, 2 steps): 8 s on 16 vCPUs (Intel Xeon).", "r²SCAN+rVV10 single point with band energies (8 atoms, 98 k-points, bands at 80 k-points): 5 s on 16 vCPUs (AMD EPYC).", "r²SCAN+rVV10 single point with band energies, 3 runs (8 atoms, 98 k-points): from 5 s (bands at 6 k-points) to 11 s (bands at 4 k-points) on 4 vCPUs, summing to 22 s.", "r²SCAN+rVV10+SOC single point with band energies, 2 runs (8 atoms, 64 k-points): 8 s (bands at 7 k-points) and 12 s (with a search for the band edges over many further k-points) on 16 vCPUs (Intel Xeon).", "Together these used 19 vCPU-minutes."]}}